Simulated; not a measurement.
{"formula": "BaMgZn", "space_group": "P2_1/c", "property": "plasma frequency and Fermi velocity", "method": {"name": "r²SCAN", "program": "The DFT code and BoltzTraP2 26.3.1", "known_error": "In our tests on 28 metals, its plasma frequencies missed the measured ones by 13% in the median and were mostly too high, most of all in the magnets Fe and FeSn, at 1.7 and 2.6 times the measured."}, "notes": ["BoltzTraP2 interpolated the bands from 3160 irreducible k-points. The sums over the Fermi surface are at 300 K, without spin–orbit coupling. The plasma frequency is Drude's, unscreened. All electrons are taken to have one mean free path λ, which isn't calculated. Correlations that make electrons heavier are left out."], "values": {"plasma_frequency_eV": 2.08, "rms_fermi_velocity_1e5_m_per_s": 2.83, "resistivity_times_mean_free_path_1e-16_ohm_m2": 35.5, "lowest_plasma_frequency_eV": 1.88, "highest_plasma_frequency_eV": 2.22, "resistivity_times_mean_free_path_along_best_axis_1e-16_ohm_m2": 31.4, "resistivity_times_mean_free_path_along_worst_axis_1e-16_ohm_m2": 43.5}, "structure": {"cell": {"a": 7.282, "b": 6.395, "c": 8.701, "beta": 111.45}, "sites": [["Ba", "4e", 0.1677, 0.1254, 0.3619], ["Mg", "4e", 0.4206, 0.61, 0.3051], ["Zn", "4e", 0.2266, 0.6237, 0.5367]], "relaxed_in": "r²SCAN", "starting_structure": "a calculated one from the Alexandria database"}, "ground_state": {"method": "r²SCAN", "program": "dft", "energy_above_hull_meV_per_atom": 43, "magnetic_order": "none"}, "notes_on_the_results": {"notes": ["The plasma frequency is 2.22 eV at 4° from [10−1], 2.11 along b and 1.88 at 7° from [101], with a root mean square of 2.08. On their own k-mesh, these sums have 0.65 states per eV and atom at the Fermi level.", "The resistivity times λ is 31.4 × 10⁻¹⁶ Ω m² at 8° from [10−1], 33.5 along b and 43.5 at 3° from [101], with a harmonic mean of 35.5.", "The remaining notes are on the crystal's structure and ground state.", "Another structure of this formula, one from Alexandria in space group C2/m, lies 12 meV per atom below the crystal."]}, "run_times": {"this_property": ["r²SCAN single point with band energies, 10 runs (12 atoms, 120 k-points): from 13 s (bands at 162 k-points) to 2.4 min (bands at 1,580 k-points) on 16 vCPUs, summing to 6.7 min.", "BoltzTraP2, band interpolation and Boltzmann transport, 5 runs (12 atoms): from 7 s (7 bands, 63 irreducible k-points) to 2.2 min (8 bands, 3,160 irreducible k-points) on 4 vCPUs (AMD EPYC), summing to 2.9 min.", "Together these used 2.0 vCPU-hours."]}}